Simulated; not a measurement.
{"material": "A free film of tetragonal (P4₂/nmc) Hf0.5Zr0.5O2 with (100) faces, 8 layers of cations thick, at its crystal's own lattice, with 1 × (O replaced by 2 F) on each face of the cell", "series": ["A free film of tetragonal (P4₂/nmc) Hf0.5Zr0.5O2 with (100) faces, 8 layers of cations thick, at its crystal's own lattice, with both faces ended alike. What changes is the ending.", "A free film of a compound in the phase tetragonal (P4₂/nmc) with (100) faces, 8 layers of cations thick, at its crystal's own lattice, with 1 × (O replaced by 2 F) on each face of the cell. What changes is the compound.", "A free film of Hf0.5Zr0.5O2 with faces that come from the fluorite cube's {110}, 8 layers of cations thick, at its crystal's own lattice, with 1 × (O replaced by 2 F) on each face of the cell. What changes is the phase and its face.", "A free film of tetragonal (P4₂/nmc) Hf0.5Zr0.5O2 with (100) faces, 8 layers of cations thick, at its crystal's own lattice, with n × (O replaced by 2 F) on each face of the cell. What changes is the number n."], "method": "Plane-wave PAW DFT in VASP 6.6.1, with static nuclei and a 600 eV cutoff, on a neutral periodic film of Hf8Zr8O30F4 with 14 Å of vacuum and a dipole correction. It was cut from the crystal's r²SCAN+rVV10 structure (indexed on a cell of 3.580, 3.580 and 5.181 Å at 90.0°, 90.0° and 90.0°), with a face of 5.181 × 7.160 Å at 90.0°. Hf and Zr fill alternate planes, which cross the film. Energies are on a 2×1 k-mesh that is shifted off Γ. Levels are on a 2×2 one with Γ, which can miss a band's edge, and so are HSE06's energies, as differences from r²SCAN+rVV10's. One-shot HSE06 is HSE06's energy and levels on r²SCAN+rVV10's orbitals, without self-consistency. There is no vibrational energy, substrate or electrode. The learned potential PET-MAD, with an electrostatic term of ours, relaxed 429 arrangements of a face on 1 cut of the crystal, with the inside held, and then 48 whole films. It also relaxed 16 starts made from the forms that like films take at another thickness or strain, in a smaller cell or in a like compound, or from its own with Hf and Zr exchanged. With steps from PET-MAD, r²SCAN+rVV10 relaxed 5 structures, and this is the lowest that keeps the phase. The others ended -0.04, +0.10, +0.20 and -0.25 eV from it. No larger cell was searched, and no other phase unless this film or a like one fell into it. Every atom was free, with no symmetry. The other functionals' values are single points on that structure and on its crystal's. By our own marks, a film keeps its phase if at most a twentieth of its middle layers' bonds break, as few are new, and as vectors they lie within 0.3 Å of the crystal's on average, and keep 40% of the differences between their lengths. A bond that moves by over 1.2 Å counts as broken.", "known_errors": ["We have no measured energy for this sort of ending.", "The crystals' ionisation energies in HSE06, one-shot or self-consistent, against 9 from photoemission on oxides and GaN: 7% off on average (our mark is 10%), and 3 are too large in size; the changes between them are 71% off (mark 50%), and 24 of 27 go the right way. This missed our marks.", "A search with twice the effort, from another seed, found a lower form, by over 0.02 J/m², in 3 of 34 films with an ending or moved ions that keep their phase. The largest gain was 0.09 J/m², or 8% of their mean surface energy.", "The records give the forms so found, but a film with no such start may have missed as much.", "In PBEsol, Quantum ESPRESSO's energies for each area differ from VASP's by 1.1% on average, in 82 of our bare films.", "On average over the 306 of our bare Hf0.5Zr0.5O2 films that had both, one-shot HSE06 differs from self-consistent HSE06 by 0.2% in the energy for each area, +0.05 eV (+0.6%) in the ionisation energy and +0.13 eV (+2.4%) in the gap."], "doubts": ["Some of these results are doubtful; see the notes after them."], "thickness_at_the_crystal's_density_nm": 1.43, "r²SCAN+rVV10_phase": "Of the 96 bonds that its middle has as cut, it has broken 2, and it has made 0 new. As vectors they lie 0.20 Å from the crystal's, and have 93% of the differences between their lengths. The coordination there is 6.6. So it keeps its phase. It is only metastable, as another film that was found lies 0.25 eV a cell (16 meV per cation) lower in r²SCAN+rVV10, at the same lattice. Of the 96 bonds that that one's middle has as cut, it has broken 10, and it has made 0 new. As vectors they lie 0.62 Å from the crystal's, and have -0% of the differences between their lengths. The coordination there is 6.3. So it has left its phase, as it was cut. Of the compound's crystals that we calculated, each turned and strained to fit, the nearest to its middle is monoclinic (P2₁/c), with the atoms a root-mean-square 0.29 Å off, and the next is tetragonal (P4₂/nmc), at 0.33 Å. That is no close fit.", "energies": {"about": "The film's energy over that of its crystal and the gases, for the area of its two faces, so it's their mean. The cell takes up 4 HF and gives off 2 H2O, as free molecules at 0 K.", "surface_energy_J_per_m2": {"r²SCAN+rVV10": 0.502, "r²SCAN": 0.273, "PBEsol": 0.281, "LDA": 0.412, "one-shot HSE06": 0.21, "HSE06": 0.205, "spread_as_percent_of_the_main_value": 59}, "the_compound's_usual_phase": "monoclinic (P2₁/c)", "the_film's_energy_over_that_phase's_crystal_and_the_gases_meV_per_cation": {"r²SCAN+rVV10": 239.9, "r²SCAN": 192.6, "PBEsol": 188.0, "LDA": 203.7, "one-shot HSE06": 186.3, "HSE06": 183.7}, "its_own_crystal's_part_of_that_meV_per_cation": {"r²SCAN+rVV10": 94.5, "r²SCAN": 113.7, "PBEsol": 106.7, "LDA": 84.5, "one-shot HSE06": 125.5, "HSE06": 124.3}, "coverage": "2.70 × (O replaced by 2 F) per nm²", "energy_of_the_change_from_the_bare_film_eV": {"for": "each (O replaced by 2 F)", "r²SCAN+rVV10": -3.239, "r²SCAN": -3.18, "PBEsol": -2.937, "LDA": -3.288, "one-shot HSE06": -3.087, "HSE06": -3.097, "methods_agree_on_the_sign": "yes"}}, "r²SCAN+rVV10_stress": {"about": "The film's stress beyond its crystal's, as the mean of its two faces. It's positive where a face would shrink, and x is along the cell's first axis.", "surface_stress_N_per_m": {"xx": -0.61, "yy": 1.86, "xy": 0.97}}, "levels_eV": {"the_top's_vacuum_over_the_bottom's": {"r²SCAN+rVV10": 0.0, "r²SCAN": 0.0, "PBEsol": 0.0, "LDA": 0.0, "HSE06": 0.0}, "about_the_edges": "Against the vacuum beside each face. The film's own edges are its last filled and first empty levels, wherever in the film they lie. The crystal's edges are those of the bulk, placed by the mean potential at the middle layers' cations, so they leave out surface states and confinement.", "the_film's_own_edges": {"r²SCAN+rVV10": {"top": {"ionisation_energy": 8.26, "electron_affinity": 3.64}, "bottom": {"ionisation_energy": 8.26, "electron_affinity": 3.64}, "gap": 4.62}, "one-shot HSE06": {"top": {"ionisation_energy": 9.01, "electron_affinity": 3.14}, "bottom": {"ionisation_energy": 9.01, "electron_affinity": 3.14}, "gap": 5.87}, "HSE06": {"top": {"ionisation_energy": 9.04, "electron_affinity": 3.26}, "bottom": {"ionisation_energy": 9.04, "electron_affinity": 3.26}, "gap": 5.78}}, "the_crystal's_edges": {"r²SCAN+rVV10": {"top": {"ionisation_energy": 8.38, "electron_affinity": 3.56}, "bottom": {"ionisation_energy": 8.37, "electron_affinity": 3.56}, "gap": 4.81}, "one-shot HSE06": {"top": {"ionisation_energy": 9.08, "electron_affinity": 3.06}, "bottom": {"ionisation_energy": 9.08, "electron_affinity": 3.06}, "gap": 6.01}, "HSE06": {"top": {"ionisation_energy": 9.12, "electron_affinity": 3.2}, "bottom": {"ionisation_energy": 9.12, "electron_affinity": 3.2}, "gap": 5.92}}, "change_in_the_crystal's_ionisation_energy_from_the_bare_film_as_the_faces'_mean": {"r²SCAN+rVV10": 1.14, "one-shot HSE06": 1.15, "HSE06": 1.22, "methods_agree_on_the_sign": "yes"}}, "r²SCAN+rVV10_structure": {"about": "Coordinations are Hoppe's effective ones, with their weighted bond lengths. An anion's charge is Bader's, with its hydrogens'. A face's anions are those down to 1.2 Å under its outer layer of cations.", "space_group_within_0.05_A": "P-1", "its_cut_leaves_two_like_faces": true, "the_crystal": {"coordination": 6.7, "bond_A": 2.15, "bader_charge_e": 2.68, "anions": ["8 O on 4 cations at 2.22 Å, -1.34 e"]}, "layers_of_cations_from_the_top": {"coordination": [5.7, 7.0, 6.5, 6.7, 6.7, 6.5, 7.0, 5.7], "bond_A": [2.076, 2.156, 2.144, 2.154, 2.154, 2.144, 2.156, 2.076], "bader_charge_e": [2.66, 2.68, 2.67, 2.68, 2.68, 2.67, 2.68, 2.66]}, "spacings_between_them_A": [1.478, 2.016, 1.668, 1.902, 1.668, 2.016, 1.478], "their_changes_from_the_crystal's_percent": [-17.4, 12.6, -6.8, 6.2, -6.8, 12.6, -17.5], "each_face's_anions_and_any_foreign_ones_inside": {"top": ["1 F on 1 cation at 1.91 Å, -0.70 e", "1 F on 2 cations at 2.22 Å, -0.79 e", "3 O on 3 cations at 2.10 Å, -1.29 e"], "bottom": ["1 F on 1 cation at 1.91 Å, -0.70 e", "1 F on 2 cations at 2.22 Å, -0.79 e", "3 O on 3 cations at 2.09 Å, -1.29 e"]}, "cell_A": [[5.181, 0.0, 0.0], [0.0, 7.16, 0.0], [0.0, 0.0, 30.1]], "fractional_positions": {"F": "0.0058 0.7813 0.7681; 0.7245 0.0734 0.7112; 0.7749 0.6759 0.2888; 0.4934 0.9679 0.2319", "O": "0.2990 0.4869 0.7119; 0.8174 0.4891 0.7087; 0.2265 0.9936 0.7012; 0.8124 0.7727 0.6558; 0.3198 0.7268 0.6475; 0.3337 0.2635 0.6466; 0.8296 0.2533 0.6447; 0.2238 0.9981 0.5938; 0.6921 0.5264 0.5925; 0.7210 0.9923 0.5884; 0.1841 0.4947 0.5814; 0.2977 0.7591 0.5318; 0.7975 0.2557 0.5304; 0.7975 0.7458 0.5287; 0.3013 0.2387 0.5286; 0.1981 0.5105 0.4714; 0.7019 0.0034 0.4713; 0.7018 0.4935 0.4696; 0.2017 0.9902 0.4682; 0.3153 0.2545 0.4186; 0.7785 0.7569 0.4116; 0.8073 0.2229 0.4075; 0.2756 0.7511 0.4063; 0.6698 0.4959 0.3552; 0.1657 0.4857 0.3534; 0.1795 0.0224 0.3524; 0.6870 0.9766 0.3442; 0.2728 0.7557 0.2988; 0.6819 0.2601 0.2913; 0.2002 0.2623 0.2881", "Hf": "0.0711 0.7196 0.7074; 0.5662 0.4987 0.6580; 0.0201 0.2408 0.5850; 0.5111 0.9972 0.5306; 0.9883 0.7521 0.4694; 0.4793 0.5084 0.4150; 0.9331 0.2505 0.3420; 0.4282 0.0297 0.2926", "Zr": "0.0630 0.2547 0.6987; 0.5136 0.9913 0.6500; 0.0063 0.7464 0.5890; 0.4992 0.5022 0.5326; 0.0002 0.2471 0.4674; 0.4930 0.0028 0.4110; 0.9857 0.7579 0.3500; 0.4363 0.4945 0.3013"}}, "notes_on_the_results": {"doubts": ["The bare film that its change counts from is only metastable, 0.30 J/m² over one that has left the phase, in r²SCAN+rVV10.", "No barrier towards the lower film was calculated, so this one may only rest on a shoulder on the way there."]}, "run_times": ["a crystal's r²SCAN+rVV10 relaxation in VASP, with steps from PET-MAD, 6 runs (12 to 24 atoms): 246 to 776 s each on 16 vCPUs (AMD EPYC, Intel Xeon).", "a search of the faces with the learned potential PET-MAD, 5 runs (48 to 50 atoms): 199 to 532 s each on 16 vCPUs (AMD EPYC).", "a film's r²SCAN+rVV10 relaxation in VASP, with steps from PET-MAD, 11 runs (48 to 50 atoms): 523 to 2,118 s each on 16 vCPUs (AMD EPYC, Intel Xeon).", "relaxations with the learned potential PET-MAD, 5 runs (48 to 50 atoms): 33 to 172 s each on 8 vCPUs (AMD EPYC, Intel Xeon).", "a film's single points in VASP, in r²SCAN+rVV10, r²SCAN, PBEsol and the LDA, with Bader's charges by critic2, 2 runs (48 to 50 atoms): 648 to 694 s each on 16 vCPUs (AMD EPYC).", "a film's one-shot HSE06 single point in VASP, after one in r²SCAN+rVV10, 2 runs (48 to 50 atoms): 612 to 874 s each on 16 vCPUs (AMD EPYC).", "a film's HSE06 single point in VASP, after one in r²SCAN+rVV10, 2 runs (48 to 50 atoms): 4,348 to 5,459 s each on 32 vCPUs (AMD EPYC).", "a crystal's single points in VASP, in r²SCAN+rVV10, r²SCAN, PBEsol and the LDA, with Bader's charges by critic2 (12 atoms): 167 s on 8 vCPUs (AMD EPYC).", "a crystal's one-shot HSE06 single point in VASP, after one in r²SCAN+rVV10, 3 runs (12 atoms): 121 to 210 s each on 8 vCPUs (AMD EPYC, Intel Xeon).", "a crystal's HSE06 single point in VASP, after one in r²SCAN+rVV10, 3 runs (12 atoms): 929 to 1,375 s each on 32 vCPUs (AMD EPYC).", "a crystal's single points in VASP, in r²SCAN+rVV10, r²SCAN, PBEsol and the LDA, with Bader's charges by critic2, 2 runs (12 atoms): 173 to 322 s each on 16 vCPUs (AMD EPYC).", "a molecule's r²SCAN+rVV10 relaxation in VASP, and its single points in the other functionals, 2 runs (2 to 3 atoms): 457 to 496 s each on 16 vCPUs (AMD EPYC)."]}